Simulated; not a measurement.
{"formula": "TaRhPd2", "space_group": "P4/mmm", "property": "Bader charges", "method": {"name": "r²SCAN, with Bader's analysis of the density", "program": "our DFT code", "known_error": "In our tests on over 100 crystals, our DFT code's and VASP's mean charges of an element differed by 0.01 e in the median, and by about 0.3 e at most, in perchlorates, where our DFT code's match a calculation with all the electrons."}, "notes": ["A Bader charge is not an oxidation state: in a salt it's usually smaller, and in an alloy it also counts how the atoms share the space.", "Our own script averages the atoms' charges, and gives any maximum of the density on a bond between two like atoms of a non-metal or metalloid to those atoms.", "Electrons between the atoms, as in an electride, count as an atom's unless the density has a maximum there.", "The values leave out spin–orbit coupling."], "structure": {"cell": {"a": 3.836, "c": 4.057}, "sites": [["Ta", "1a", 0, 0, 0], ["Rh", "1c", 0.5, 0.5, 0], ["Pd", "2e", 0, 0.5, 0.5]], "relaxed_in": "r²SCAN", "starting_structure": "a calculated one from the Alexandria database"}, "values": {"mean_charges_e": {"Ta": 1.58, "Rh": -0.58, "Pd": -0.5}, "mean_basin_volumes_Å3": {"Ta": 12.8, "Rh": 16.0, "Pd": 15.5}}, "ground_state": {"method": "r²SCAN", "program": "our DFT code", "energy_above_hull_meV_per_atom": 27, "magnetic_order": "none"}, "run_times": {"this_property": ["Our DFT code, r²SCAN single point with Bader charges (4 atoms, 3,528 k-points): 19 s on 4 vCPUs (AMD EPYC)."]}}